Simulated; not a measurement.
{"formula": "Li2SeBr6", "space_group": "P-31m", "property": "spin–orbit splittings at the band edges", "method": {"name": "r²SCAN with spin–orbit coupling", "program": "dft", "known_error": "In our tests on 11 semiconductors with no atom heavier than tellurium, r²SCAN's split-off energies were typically 5% under the measured ones (in Carrier and Wei, arXiv:cond-mat/0403409), while its gaps are usually too narrow, and its spin splittings have had only one test against measurement (Sakano et al., arXiv:1205.3005)."}, "notes": ["The bands, and so the gap, were made self-consistent with spin–orbit coupling, with no atom moved.", "The crystal has an inversion, which with time reversal keeps every level twofold, so no band's spins are split.", "Coordinates of k are in the reciprocal axes of the conventional cell.", "The remaining notes are on the crystal's structure and ground state.", "The gap of a halide in r²SCAN+rVV10 is typically 25 to 35% too narrow, by our tests."], "caution": "The crystal's structure or ground state is in some doubt; see the notes after the results.", "structure": {"cell": {"a": 6.572, "c": 6.267}, "sites": [["Li", "2c", "1/3", "2/3", 0], ["Se", "1a", 0, 0, 0], ["Br", "6k", 0.3212, 0, 0.2396]], "relaxed_in": "r²SCAN+rVV10", "starting_structure": "a calculated one, made by putting other elements into a structure from the Materials Project or the Crystallography Open Database and relaxing it with the learned potential PET-OMat"}, "values": {"r²SCAN_gap_without_the_coupling_eV": 2.5, "r²SCAN_gap_with_the_coupling_eV": 2.29, "valence_top_at": "near k = (0.1, 0.08, 0.44)", "conduction_bottom_at": "A", "valence_spin_splitting_meV": 0, "valence_spin_splitting_coefficient_α_eV_Å": 0, "conduction_spin_splitting_meV": 0, "conduction_spin_splitting_coefficient_α_eV_Å": 0}, "ground_state": {"method": "r²SCAN+rVV10", "program": "dft", "energy_above_hull_meV_per_atom": 5, "magnetic_order": "none"}, "notes_on_the_results": {"notes": ["Without the coupling, the conduction edge at A has three levels within 27 meV. With it, the second pair of levels there lies 194 meV higher than the first, and the third 257 meV higher. The closest fit to one threefold level has a split-off energy of 225 meV. That doesn't count as a value, since the fit misses one of the levels by 23 meV.", "Without the coupling, the valence edge isn't a threefold level that lies clear of the other bands, so it gets no split-off energy.", "The remaining notes are on the crystal's structure and ground state.", "The crystal lies 5 meV per atom above another structure of this formula, one from our own calculations in space group R-3."]}, "run_times": {"this_property": ["r²SCAN single point, 2 runs (9 atoms): 6 s (4×4×4 k-mesh) and 7 s (192 k-points) on 4 vCPUs.", "r²SCAN single point with band energies, 3 runs (9 atoms, 4×4×4 k-mesh): from 7 s (bands at 84 k-points) to 8 s (bands at 63 k-points) on 4 vCPUs, summing to 22 s.", "r²SCAN+SOC single point with band energies (9 atoms, 4×4×4 k-mesh, with a search for the band edges over many further k-points): 8 s on 16 vCPUs (Intel Xeon).", "Together these used 4.5 vCPU-minutes."]}}